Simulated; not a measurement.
{"formula": "TlFe2S2", "space_group": "Cmcm", "property": "magnetic ground state among collinear orders", "method": {"name": "r²SCAN", "program": "dft", "known_error": "On insulators without a U in our tests, it told rightly whether a magnet has a net moment or is an antiferromagnet in 124 of 135, missed measured ordered moments by 0.4 μB on average, and gave an order to 9 of 22 that really have none. Its competing phases and elements may have used one too. Put on one zero, their energies agreed within 0.13 meV per atom in nine of ten, but about one magnetic run in fifty ended in another state."}, "notes": ["The moments are spins alone, and a site's is that within a sphere whose radius is about 0.4 of its atom's shortest bond.", "A label such as S2 counts that element's sites, in the structure's order.", "The values with spin–orbit coupling rest on a further run, with no atom moved and the spins started along c. All the others leave it out.", "In square sheets of Fe in tetrahedra, r²SCAN gives moments that are too large, and often a gap. Real crystals with such sheets are mostly metals, with smaller moments or, as in FeSe and LiFeAs, no magnetic order.", "r²SCAN puts the magnetic metals Cr, Fe and Co too low in energy beside many of their compounds, so this crystal's energy above the hull may be too high."], "caution": "Some of these results are doubtful; see the notes after them.", "values": {"magnetic_order": "antiferromagnetic", "kind_of_order_is_decided_in_this_method": false, "net_moment_μB_per_formula_unit": 0.0, "site_moments_μB": {"Fe": [2.94, -2.94], "S2": [0.12, -0.12]}, "with_spin_orbit": {"sizes_of_spin_moments_μB": {"Fe": 2.93}}, "without_it_on_the_same_k_points": {"sizes_of_spin_moments_μB": {"Fe": 2.94}}, "list_of_orders": [{"order": "the ground state's order (spins opposed in 1/4 of the Fe–Fe pairs at 2.65 Å and half at 7.03 Å)", "energy_meV_per_magnetic_atom": -45}, {"order": "spins opposed in 1/4 of the Fe–Fe pairs at 2.65 Å and all at 7.03 Å", "energy_meV_per_magnetic_atom": -42}, {"order": "spins opposed in 1/4 of the Fe–Fe pairs at 2.65 Å and none at 7.03 Å", "energy_meV_per_magnetic_atom": -42}, {"order": "parallel spins", "energy_meV_per_magnetic_atom": 0}, {"order": "spins opposed in all of the Fe–Fe pairs at 2.65 Å and none at 7.03 Å", "energy_meV_per_magnetic_atom": 282}]}, "structure": {"cell": {"a": 5.352, "b": 13.773, "c": 5.327}, "sites": [["Tl", "4c", 0, 0.2444, 0.25], ["Fe", "8e", 0.2325, 0, 0], ["S", "4c", 0, 0.5935, 0.25], ["S", "4c", 0, 0.8894, 0.25]], "relaxed_in": "r²SCAN", "starting_structure": "a calculated one from the Materials Project"}, "ground_state": {"method": "r²SCAN", "program": "dft", "energy_above_hull_meV_per_atom": 19}, "notes_on_the_results": {"notes": ["By their coarse meshes of k-points, the list's energies can be several meV off.", "The crystal's relaxation began in space group I4/mmm with 5 atoms in the primitive cell, and didn't keep that symmetry.", "The magnetic order is undecided, since the states that were compared may fill their orbitals differently. The values are for the one that ends lowest. Spins are parallel out to 2.66 Å, and opposed in all of the Fe–Fe pairs at 2.86 Å and in none at 3.65 Å. The spins form (110) layers 2.3 to 2.7 Å apart, two up and two down. In the usual tetragonal axes of the undistorted crystal, they are (112) layers.", "This is the lowest state found from 11 collinear starts. The list's distances and energies, per Fe, are from rougher runs with fewer k-points, on the structure to which parallel spins first relaxed. With the two compared states relaxed and with the full k-points, this state lies 101 meV per Fe below parallel spins. The list leaves out further states, from +11.8 up.", "This order ends lower than in the list, after a relaxation that strains the crystal by up to 2.0% and shifts atoms by up to 0.16 Å.", "This order drops a symmetry axis through the Fe ions, whose partly filled d level can then take a filling of its orbitals that parallel spins may have missed. So its difference from parallel spins may not be a coupling of the spins, and the order is in doubt.", "Parallel spins gain 15.4 meV per Fe by a distortion that changes the crystal's symmetry, to which an opposed order led, and the comparison allows for that."]}}